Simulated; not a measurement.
{"material": "amorphous Si₀.₈Sc₀.₂O₁.₆₃N₀.₁₈ on monolayer WS₂", "family": "amorphous insulators on monolayer channels", "design": {"channel": "WS2", "host": "Si", "guest": "Sc", "share": 0.2, "nitrogen": 0.1}, "what": "one periodic stack of amorphous Si₀.₈Sc₀.₂O₁.₆₃N₀.₁₈ and monolayer WS₂, with two interfaces", "formula": "Sc9W12H8N9O76S24Si36", "method": "A stack is periodic, with one perfect trigonal prismatic sheet of 12 formula units between the two faces of a film of the insulator. The film was melted and quenched alone by the learned potential PET-MAD, with every mass set to 25 u, and four hydrogens on each face, which extra anions balance (two H₂O in an oxide). Restraints kept it within 21 Å, the anions apart, and each hydrogen on an anion near its face. That potential, with D3's dispersion, laid the sheet on the film and set the stack's height. Then r²SCAN+rVV10 relaxed its atoms for up to about eight steps at Γ, and r²SCAN at one other k-point lined up the sheet and the film's middle by the potentials at their atoms. The insulator's edges are medians over 6 cells of the glass alone, which PET-MAD quenched and r²SCAN relaxed. They are from PBE0 with 1/ε∞ of exact exchange, in one snapshot of PET-MAD's zero-point and 300 K vibrations. The sheet is cut from the 2H crystal, as r²SCAN+rVV10 relaxes that. Its edges are the free sheet's in HSE06, each moved as spin–orbit coupling moves r²SCAN's. The code is our DFT code, but for the crystal, the spin–orbit shifts and the glass's ε∞, which are VASP's.", "check_against_measurements": {"summary": "This method failed its check, against 20 barriers for holes by photoemission on MoS₂ and WS₂ of one or more layers. A change of insulator was 1.31 eV off (root mean square), where 0.5 was allowed and predicting no change gives 1.28. The values were 1.0 eV off, and the worst, one each of TiO₂ and ZnO, 2.5 eV. Three changes of channel on silica were 0.95 eV off, against 0.57. Six conduction edges by internal photoemission were from 0.4 eV too low to 1.4 eV too high. These figures are from before hydrogen was tethered to the anions in the melt. The channel's gap, which the barrier for electrons subtracts, is unchecked, as are the density, the permittivity and the bonds.", "properties": {}}, "caveats": ["The barriers rest on the dipoles of the film's faces, which the potential and the assumed amount of hydrogen set, and the standard errors leave that out. The potential feels no long-range field, and nothing keeps a film unpolarised. So a stack's barriers are for the film's middle, between faces whose own can differ by 2 eV. An insulator that is grown on a sheet may meet it quite differently, and its screening of the sheet's gap isn't included.", "A stack has a gap if r²SCAN gives it over 0.3 eV at its one k-point. The others are averaged in, and the mean is unsound if they are the majority.", "By our own rule, a cell is partly crystallised if its cations' strongest Bragg peak is over half a perfect crystal's. Glassy ones have 0.15 to 0.4 of it, and some lie between.", "The hybrid's gaps of these glasses can miss those of real films by about 2 eV either way. Silica's is 9.9 eV against a measured 8.9 (Afanas'ev and Stesmans, 2000).", "The quick quench leaves defects in some films, such as molecules of water, or silicon with under four anions."], "against_photoemission": "This very pair wasn't compared. In the check's SiO₂ on monolayer WS₂, the barrier for holes is 0.97 eV above one group's measured value. In the check's SiO₂ on multilayer WS₂, the insulator's conduction edge over the channel's valence edge is 0.59 eV above one group's measured value, and the barrier for holes is 0.85 eV above one group's measured value. Nitrogen moves the valence edge, and this design may miss by another amount.", "this_stack": {"electron_barrier_ev": 2.773, "hole_barrier_ev": 2.552, "r2scan_gap_at_one_k_point_ev": 2.202}, "mean_of_all_stacks": {"electron_barrier_ev": 2.322, "hole_barrier_ev": 3.002, "percent_with_a_gap": 93.75}, "partly_crystallised": false, "strongest_bragg_peak_of_the_cations": 0.277, "closest_pair_across_without_hydrogen": {"atoms": "S–Si", "angstrom": 2.34}, "hydrogens_on_no_anion": 0, "oxygens_with_two_or_more_hydrogens": 1, "silicons_with_under_four_anions": 1, "quench_ps": 13.8, "structure_from_learned_potential": {"lattice_angstrom": [[10.97, 0.0, 0.0], [-5.485, 9.5, 0.0], [0.0, 0.0, 27.129]], "sites_fractional": [["W", 0.172, 0.6958, 0.0508], ["S", 0.8377, 0.3611, 0.993], ["S", 0.8417, 0.3619, 0.108], ["W", 0.3395, 0.0295, 0.0519], ["S", 0.0056, 0.6962, 0.9934], ["S", 0.0065, 0.6956, 0.1088], ["W", 0.1725, 0.1953, 0.0504], ["S", 0.8397, 0.8613, 0.9934], ["S", 0.8389, 0.8616, 0.1084], ["W", 0.3393, 0.5294, 0.0493], ["S", 0.0056, 0.194, 0.9927], ["S", 0.0062, 0.1963, 0.1075], ["W", 0.5072, 0.8614, 0.0506], ["S", 0.1738, 0.5349, 0.991], ["S", 0.1727, 0.5282, 0.1073], ["W", 0.5059, 0.3621, 0.0512], ["S", 0.1732, 0.0277, 0.9936], ["S", 0.1722, 0.0297, 0.1083], ["W", 0.6725, 0.6944, 0.0508], ["S", 0.3398, 0.3612, 0.9928], ["S", 0.3379, 0.3628, 0.1077], ["W", 0.8391, 0.0278, 0.0507], ["S", 0.5076, 0.6959, 0.9926], ["S", 0.5045, 0.6934, 0.1078], ["W", 0.6731, 0.1947, 0.0512], ["S", 0.3397, 0.8647, 0.9945], ["S", 0.3407, 0.861, 0.1078], ["W", 0.8397, 0.5285, 0.051], ["S", 0.5062, 0.1955, 0.9945], ["S", 0.5068, 0.1955, 0.109], ["W", 0.0058, 0.8614, 0.0513], ["S", 0.6727, 0.5277, 0.9935], ["S", 0.6729, 0.5286, 0.1085], ["W", 0.0068, 0.363, 0.0492], ["S", 0.6728, 0.0285, 0.9933], ["S", 0.6733, 0.028, 0.1084], ["O", 0.1376, 0.4652, 0.7897], ["O", 0.3547, 0.5674, 0.5696], ["O", 0.9327, 0.7189, 0.5512], ["Si", 0.5055, 0.019, 0.4182], ["O", 0.6537, 0.671, 0.6709], ["Si", 0.413, 0.7216, 0.546], ["O", 0.6429, 0.4008, 0.5676], ["N", 0.745, 0.5506, 0.2324], ["Si", 0.0301, 0.4717, 0.6459], ["Si", 0.5904, 0.0147, 0.5863], ["Si", 0.0448, 0.5258, 0.7652], ["O", 0.8278, 0.0212, 0.3805], ["N", 0.6814, 0.6096, 0.4894], ["O", 0.9198, 0.1959, 0.4673], ["Sc", 0.7018, 0.8026, 0.3472], ["Si", 0.3435, 0.0776, 0.721], ["O", 0.5141, 0.6808, 0.7498], ["O", 0.4709, 0.842, 0.5906], ["Si", 0.2143, 0.617, 0.8948], ["N", 0.6746, 0.101, 0.4381], ["O", 0.4856, 0.1007, 0.7494], ["O", 0.3877, 0.9168, 0.4599], ["O", 0.1401, 0.6003, 0.3405], ["Si", 0.2514, 0.7664, 0.4675], ["Si", 0.9935, 0.947, 0.27], ["Si", 0.6787, 0.4662, 0.5103], ["Si", 0.5224, 0.2915, 0.4241], ["O", 0.2401, 0.6531, 0.4285], ["Si", 0.8296, 0.1726, 0.6446], ["O", 0.7186, 0.0478, 0.7651], ["O", 0.0562, 0.6145, 0.6182], ["O", 0.8082, 0.9344, 0.4758], ["O", 0.621, 0.7269, 0.4123], ["Si", 0.7104, 0.89, 0.5255], ["Si", 0.5391, 0.6112, 0.7972], ["O", 0.927, 0.8121, 0.6423], ["O", 0.2438, 0.8916, 0.8444], ["O", 0.5523, 0.7974, 0.3081], ["Si", 0.7705, 0.5355, 0.3719], ["N", 0.5477, 0.7641, 0.5074], ["Si", 0.912, 0.8302, 0.582], ["O", 0.8739, 0.5551, 0.3186], ["Sc", 0.4642, 0.5061, 0.708], ["Sc", 0.7974, 0.5863, 0.7944], ["O", 0.0515, 0.5319, 0.7036], ["O", 0.2491, 0.4542, 0.381], ["Sc", 0.0327, 0.5969, 0.538], ["N", 0.8476, 0.8023, 0.2915], ["O", 0.0971, 0.7462, 0.4783], ["O", 0.1085, 0.2467, 0.5458], ["O", 0.1626, 0.1624, 0.6338], ["O", 0.8991, 0.1949, 0.699], ["O", 0.1246, 0.6986, 0.7744], ["O", 0.8858, 0.4656, 0.7819], ["O", 0.0924, 0.6725, 0.2605], ["O", 0.1321, 0.9281, 0.2873], ["Si", 0.8113, 0.7727, 0.6884], ["Si", 0.313, 0.506, 0.6241], ["O", 0.991, 0.4175, 0.406], ["O", 0.452, 0.1302, 0.407], ["O", 0.2353, 0.9241, 0.6967], ["O", 0.0826, 0.6251, 0.871], ["Si", 0.7994, 0.0528, 0.4367], ["O", 0.5295, 0.1095, 0.5634], ["O", 0.2496, 0.1099, 0.7598], ["O", 0.3637, 0.885, 0.2832], ["Sc", 0.0722, 0.7463, 0.6888], ["O", 0.4805, 0.0557, 0.8926], ["O", 0.1947, 0.271, 0.8222], ["O", 0.9149, 0.1176, 0.6109], ["O", 0.5837, 0.5026, 0.7711], ["O", 0.6726, 0.5724, 0.3342], ["Si", 0.0176, 0.5399, 0.2994], ["Si", 0.788, 0.6333, 0.2868], ["O", 0.6585, 0.0662, 0.298], ["Si", 0.5663, 0.6548, 0.4649], ["O", 0.9754, 0.0791, 0.288], ["O", 0.474, 0.9232, 0.3702], ["O", 0.4733, 0.8794, 0.7193], ["O", 0.9529, 0.3754, 0.2896], ["Si", 0.229, 0.4301, 0.8296], ["O", 0.3978, 0.1957, 0.6758], ["Si", 0.5455, 0.9922, 0.7621], ["O", 0.0076, 0.1083, 0.7616], ["Sc", 0.864, 0.1626, 0.3108], ["O", 0.4062, 0.5268, 0.4634], ["O", 0.6827, 0.7006, 0.8301], ["O", 0.7654, 0.8273, 0.5697], ["O", 0.4946, 0.9291, 0.8166], ["O", 0.2282, 0.898, 0.2055], ["O", 0.9535, 0.7441, 0.8299], ["O", 0.3883, 0.623, 0.6656], ["O", 0.2741, 0.348, 0.7315], ["N", 0.3651, 0.7586, 0.8938], ["O", 0.3979, 0.5346, 0.8296], ["N", 0.6912, 0.3851, 0.4023], ["Si", 0.5153, 0.2441, 0.5486], ["O", 0.3852, 0.4074, 0.6353], ["Si", 0.3144, 0.4035, 0.4247], ["Si", 0.1515, 0.5263, 0.3899], ["O", 0.0058, 0.9559, 0.2094], ["O", 0.3707, 0.2121, 0.576], ["Si", 0.8583, 0.0666, 0.7365], ["O", 0.8763, 0.674, 0.4023], ["N", 0.66, 0.0495, 0.6424], ["O", 0.1804, 0.2983, 0.4577], ["O", 0.7017, 0.0244, 0.5443], ["O", 0.8788, 0.3385, 0.6312], ["O", 0.4116, 0.3412, 0.4058], ["N", 0.5465, 0.302, 0.4881], ["Si", 0.0549, 0.1319, 0.5885], ["O", 0.8846, 0.7111, 0.7255], ["O", 0.8027, 0.9132, 0.707], ["Si", 0.1816, 0.2109, 0.7655], ["Sc", 0.8952, 0.7225, 0.4704], ["Si", 0.5125, 0.9204, 0.3121], ["O", 0.1859, 0.4589, 0.8845], ["O", 0.8401, 0.4956, 0.4964], ["Si", 0.3306, 0.2376, 0.6306], ["Si", 0.2078, 0.8456, 0.2632], ["O", 0.032, 0.9858, 0.5651], ["O", 0.2712, 0.7158, 0.5238], ["Sc", 0.8238, 0.3303, 0.4474], ["Si", 0.3943, 0.9049, 0.8638], ["Si", 0.1002, 0.7494, 0.8311], ["O", 0.0472, 0.4316, 0.5107], ["Si", 0.0685, 0.3002, 0.4959], ["O", 0.1449, 0.4257, 0.632], ["O", 0.6945, 0.4203, 0.8528], ["Sc", 0.5615, 0.8191, 0.6749], ["H", 0.2886, 0.8784, 0.1853], ["H", 0.7239, 0.4512, 0.2272], ["H", 0.0791, 0.9399, 0.1967], ["H", 0.7387, 0.5974, 0.2013], ["H", 0.4409, 0.0681, 0.9226], ["H", 0.7439, 0.3681, 0.8513], ["H", 0.7037, 0.7774, 0.8516], ["H", 0.5959, 0.3507, 0.8494]]}, "structure_after_r2scan": {"lattice_angstrom": [[10.97, 0.0, 0.0], [-5.485, 9.5, 0.0], [0.0, 0.0, 27.129]], "sites_fractional": [["W", 0.1833, 0.7519, 0.0422], ["S", 0.8487, 0.4157, 0.984], ["S", 0.8508, 0.4159, 0.1001], ["W", 0.3507, 0.0842, 0.0432], ["S", 0.0162, 0.751, 0.9844], ["S", 0.0171, 0.7497, 0.1006], ["W", 0.1837, 0.2504, 0.0424], ["S", 0.8509, 0.9163, 0.9847], ["S", 0.8506, 0.9169, 0.1006], ["W", 0.3527, 0.5839, 0.0413], ["S", 0.0166, 0.2479, 0.9841], ["S", 0.0168, 0.2501, 0.1002], ["W", 0.5177, 0.9159, 0.042], ["S", 0.182, 0.5845, 0.9846], ["S", 0.1838, 0.5829, 0.0987], ["W", 0.5173, 0.417, 0.0426], ["S", 0.1841, 0.0833, 0.9848], ["S", 0.1835, 0.084, 0.1008], ["W", 0.6844, 0.7502, 0.0428], ["S", 0.3515, 0.4155, 0.9842], ["S", 0.3506, 0.4179, 0.1], ["W", 0.8507, 0.083, 0.0424], ["S", 0.5205, 0.7511, 0.9842], ["S", 0.5166, 0.749, 0.1002], ["W", 0.6837, 0.2495, 0.0423], ["S", 0.3506, 0.9186, 0.9856], ["S", 0.3516, 0.9163, 0.0999], ["W", 0.8511, 0.5832, 0.0423], ["S", 0.5168, 0.2503, 0.985], ["S", 0.5182, 0.2509, 0.1006], ["W", 0.0171, 0.9166, 0.0429], ["S", 0.6843, 0.5834, 0.9847], ["S", 0.6847, 0.5834, 0.1004], ["W", 0.0149, 0.4141, 0.0417], ["S", 0.6841, 0.0829, 0.9843], ["S", 0.6837, 0.0828, 0.1002], ["O", 0.1346, 0.4555, 0.7931], ["O", 0.3546, 0.5518, 0.5722], ["O", 0.9294, 0.7015, 0.5537], ["Si", 0.5021, 0.0006, 0.4202], ["O", 0.652, 0.6581, 0.6733], ["Si", 0.4124, 0.7057, 0.548], ["O", 0.6418, 0.3857, 0.5704], ["N", 0.7322, 0.5235, 0.2354], ["Si", 0.0277, 0.4558, 0.6484], ["Si", 0.5897, 0.999, 0.5888], ["Si", 0.039, 0.5108, 0.7677], ["O", 0.8275, 0.007, 0.3821], ["N", 0.6806, 0.5939, 0.4916], ["O", 0.917, 0.1792, 0.4696], ["Sc", 0.7023, 0.7872, 0.3484], ["Si", 0.3383, 0.0668, 0.7257], ["O", 0.5174, 0.6762, 0.7514], ["O", 0.4702, 0.826, 0.5926], ["Si", 0.2144, 0.6199, 0.8993], ["N", 0.6713, 0.082, 0.4403], ["O", 0.4807, 0.0879, 0.7532], ["O", 0.384, 0.897, 0.4615], ["O", 0.1359, 0.5832, 0.343], ["Si", 0.2477, 0.7472, 0.4698], ["Si", 0.9876, 0.925, 0.2699], ["Si", 0.6767, 0.4502, 0.513], ["Si", 0.5193, 0.2738, 0.4268], ["O", 0.2336, 0.6311, 0.4315], ["Si", 0.8287, 0.1566, 0.6468], ["O", 0.7139, 0.0322, 0.7654], ["O", 0.0555, 0.5993, 0.621], ["O", 0.8084, 0.9192, 0.4779], ["O", 0.625, 0.7142, 0.4144], ["Si", 0.7096, 0.8748, 0.5276], ["Si", 0.5396, 0.6074, 0.7996], ["O", 0.925, 0.7967, 0.6446], ["O", 0.2418, 0.8859, 0.8417], ["O", 0.5504, 0.7805, 0.3101], ["Si", 0.7682, 0.5175, 0.3743], ["N", 0.5471, 0.7489, 0.5092], ["Si", 0.9102, 0.8139, 0.5843], ["O", 0.8693, 0.5341, 0.3207], ["Sc", 0.4629, 0.4946, 0.7109], ["Sc", 0.7935, 0.5735, 0.7967], ["O", 0.0446, 0.5127, 0.7063], ["O", 0.244, 0.4346, 0.3828], ["Sc", 0.0287, 0.5805, 0.5407], ["N", 0.8435, 0.7806, 0.2922], ["O", 0.0941, 0.7287, 0.4812], ["O", 0.1053, 0.2302, 0.5485], ["O", 0.161, 0.1477, 0.6367], ["O", 0.8994, 0.1808, 0.7011], ["O", 0.118, 0.6849, 0.7749], ["O", 0.8808, 0.4521, 0.7851], ["O", 0.0885, 0.6532, 0.2624], ["O", 0.1285, 0.9094, 0.2865], ["Si", 0.8101, 0.7583, 0.6907], ["Si", 0.3118, 0.4921, 0.6268], ["O", 0.9857, 0.3972, 0.4076], ["O", 0.4494, 0.1127, 0.4098], ["O", 0.2277, 0.9138, 0.7018], ["O", 0.083, 0.6224, 0.8723], ["Si", 0.7978, 0.0363, 0.4385], ["O", 0.5281, 0.0937, 0.5664], ["O", 0.2484, 0.1035, 0.7649], ["O", 0.3615, 0.8683, 0.2845], ["Sc", 0.0704, 0.731, 0.6931], ["O", 0.477, 0.0628, 0.8865], ["O", 0.1957, 0.2675, 0.8271], ["O", 0.9127, 0.0986, 0.614], ["O", 0.5803, 0.4948, 0.7743], ["O", 0.6704, 0.5556, 0.3374], ["Si", 0.0144, 0.5214, 0.3014], ["Si", 0.782, 0.611, 0.2888], ["O", 0.6568, 0.0491, 0.3006], ["Si", 0.5666, 0.6398, 0.4664], ["O", 0.9696, 0.057, 0.2887], ["O", 0.4698, 0.9056, 0.3718], ["O", 0.4651, 0.8668, 0.7202], ["O", 0.9519, 0.3569, 0.2919], ["Si", 0.2293, 0.4274, 0.8336], ["O", 0.3949, 0.1841, 0.6802], ["Si", 0.5411, 0.9782, 0.7633], ["O", 0.0056, 0.1017, 0.767], ["Sc", 0.8623, 0.1439, 0.3131], ["O", 0.4058, 0.5133, 0.4642], ["O", 0.6823, 0.6936, 0.8327], ["O", 0.7644, 0.8126, 0.572], ["O", 0.4932, 0.9129, 0.8176], ["O", 0.2258, 0.8736, 0.2053], ["O", 0.9505, 0.735, 0.8304], ["O", 0.3866, 0.6091, 0.6684], ["O", 0.2716, 0.3395, 0.7354], ["N", 0.3629, 0.7654, 0.8979], ["O", 0.3978, 0.5321, 0.8317], ["N", 0.6879, 0.3678, 0.4051], ["Si", 0.5143, 0.2287, 0.5515], ["O", 0.3832, 0.3931, 0.6387], ["Si", 0.3118, 0.387, 0.4269], ["Si", 0.1463, 0.5066, 0.3919], ["O", 0.9983, 0.9334, 0.2092], ["O", 0.3706, 0.197, 0.5798], ["Si", 0.858, 0.0538, 0.7392], ["O", 0.8769, 0.6556, 0.4044], ["N", 0.6592, 0.0331, 0.645], ["O", 0.1789, 0.2841, 0.4608], ["O", 0.701, 0.0091, 0.5468], ["O", 0.8775, 0.3222, 0.6329], ["O", 0.4074, 0.3223, 0.4086], ["N", 0.5443, 0.2858, 0.491], ["Si", 0.0532, 0.1152, 0.5912], ["O", 0.8803, 0.6932, 0.7277], ["O", 0.8077, 0.9007, 0.7104], ["Si", 0.18, 0.2046, 0.7704], ["Sc", 0.8936, 0.7082, 0.472], ["Si", 0.5098, 0.9029, 0.314], ["O", 0.1901, 0.4631, 0.8879], ["O", 0.8372, 0.478, 0.4989], ["Si", 0.329, 0.2235, 0.6339], ["Si", 0.2049, 0.8261, 0.2637], ["O", 0.0319, 0.9695, 0.5678], ["O", 0.2694, 0.6979, 0.5261], ["Sc", 0.8196, 0.3122, 0.4499], ["Si", 0.3923, 0.903, 0.8629], ["Si", 0.0977, 0.7412, 0.8313], ["O", 0.0434, 0.4148, 0.5134], ["Si", 0.0652, 0.2839, 0.4985], ["O", 0.1438, 0.411, 0.635], ["O", 0.683, 0.4087, 0.8555], ["Sc", 0.5588, 0.8056, 0.6782], ["H", 0.2989, 0.8686, 0.1876], ["H", 0.6955, 0.4194, 0.232], ["H", 0.0748, 0.9224, 0.1966], ["H", 0.7158, 0.5671, 0.2053], ["H", 0.4206, 0.0895, 0.9058], ["H", 0.7282, 0.3526, 0.8588], ["H", 0.7108, 0.7769, 0.852], ["H", 0.5851, 0.3416, 0.849]]}, "definitions": "The barrier for holes is the channel's valence edge less the insulator's, and that for electrons is the insulator's conduction edge less the channel's. By our own rule, the glass's valence edge passes over one filled level for every 20 anions, which in oxides usually puts it 0.2 to 0.7 eV under the highest, and with nitrogen can put it further. Its conduction edge passes over up to as many empty levels that are spread over fewer than ten atoms.", "run_times": ["r²SCAN and HSE06 on the channel in our DFT code, 2 runs (3 to 12 atoms): 22 to 28 s each on 16 vCPUs (AMD EPYC, Intel Xeon).", "melt, quench and vibrations of the glass with PET-MAD, 6 runs (115 atoms): 2,435 to 3,350 s each on 4 vCPUs (AMD EPYC).", "r²SCAN relaxation of the glass in our DFT code, 6 runs (115 atoms): 192 to 335 s each on 16 vCPUs (AMD EPYC, Intel Xeon).", "levels of the glass in our DFT code, once with HSE06 and twice with dielectric-dependent PBE0, 6 runs (115 atoms): 290 to 438 s each on 16 vCPUs (AMD EPYC, Intel Xeon).", "melt and quench of the film with PET-MAD, 16 runs (138 atoms): 1,640 to 3,839 s each on 4 vCPUs (AMD EPYC).", "relaxation of the sheet on the film with PET-MAD and D3, 16 runs (174 atoms): 450 to 1,031 s each on 4 vCPUs (AMD EPYC).", "r²SCAN+rVV10 relaxation of the stack in our DFT code, 16 runs (174 atoms): 57 to 226 s each on 16 vCPUs (AMD EPYC, Intel Xeon)."]}